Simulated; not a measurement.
{"formula": "C19H30I2N5Rh", "space_group": "P1", "property": "Bader charges", "method": {"name": "r²SCAN+rVV10, with Bader's analysis of the density", "program": "our DFT code", "known_error": "In our tests on over 100 crystals, our DFT code's and VASP's mean charges of an element differed by 0.01 e in the median, and by about 0.3 e at most, in perchlorates, where our DFT code's match a calculation with all the electrons."}, "notes": ["Sites are numbered by element in the order of the structure's list, and are given only where an element's atoms differ by 0.05 e or more.", "A Bader charge is not an oxidation state: in a salt it's usually smaller, and in an alloy it also counts how the atoms share the space.", "Our own script averages the atoms' charges, and gives any maximum of the density on a bond between two like atoms of a non-metal or metalloid to those atoms.", "The values leave out spin–orbit coupling.", "The remaining notes are on the crystal's structure and ground state.", "In a crystal of molecules, the gap in r²SCAN+rVV10 was typically 35 to 45% narrower than by G₀W₀ in our tests.", "With spin–orbit coupling a gap in r²SCAN+rVV10 is usually too narrow, so it needn't be nearer the real one than the gap without."], "values": {"mean_charges_e": {"N": -1.34, "H": 0.04, "Rh": 0.73, "C": 0.3, "I": -0.54}, "charges_of_unlike_sites_e": {"H1": 0.0, "H2": 0.05, "H3": 0.07, "H4": 0.04, "H5": 0.03, "H6": -0.01, "H7": 0.03, "H8": 0.01, "H9": 0.03, "H10": -0.02, "H11": 0.02, "H12": -0.01, "H13": 0.06, "H14": -0.01, "H15": -0.01, "H16": 0.05, "H17": 0.13, "H18": -0.02, "H19": 0.04, "H20": 0.13, "H21": 0.03, "H22": 0.01, "H23": 0.1, "H24": 0.01, "H25": -0.01, "H26": 0.11, "H27": 0.1, "H28": 0.02, "H29": 0.13, "H30": 0.13, "C1": 0.35, "C2": 0.36, "C3": 0.03, "C4": 0.02, "C5": 0.02, "C6": -0.02, "C7": 0.95, "C8": 0.04, "C9": 0.34, "C10": 0.38, "C11": 0.34, "C12": 0.06, "C13": -0.01, "C14": 0.39, "C15": -0.09, "C16": 0.37, "C17": 0.36, "C18": 0.95, "C19": 0.94}, "mean_basin_volumes_Å3": {"N": 12.1, "H": 6.7, "Rh": 14.4, "C": 9.2, "I": 50.7}}, "structure": {"cell": {"a": 7.579, "b": 8.305, "c": 10.546, "alpha": 68.13, "beta": 72.88, "gamma": 67.1}, "sites": [["N", "1a", 0, 0, 0], ["N", "1a", 0.0235, 0.3581, 0.572], ["N", "1a", 0.3467, 0.2323, 0.8069], ["N", "1a", 0.747, 0.2341, 0.0134], ["N", "1a", 0.7888, 0.5529, 0.6629], ["H", "1a", 0.1351, 0.8313, 0.2603], ["H", "1a", 0.1565, 0.1282, 0.504], ["H", "1a", 0.1902, 0.7516, 0.9773], ["H", "1a", 0.2221, 0.1136, 0.6557], ["H", "1a", 0.2557, 0.9435, 0.8607], ["H", "1a", 0.2619, 0.6263, 0.217], ["H", "1a", 0.3265, 0.9961, 0.0587], ["H", "1a", 0.347, 0.3419, 0.3624], ["H", "1a", 0.3884, 0.6424, 0.407], ["H", "1a", 0.4453, 0.8404, 0.2945], ["H", "1a", 0.4039, 0.3375, 0.5145], ["H", "1a", 0.4785, 0.7912, 0.0211], ["H", "1a", 0.5034, 0.4591, 0.9637], ["H", "1a", 0.518, 0.0098, 0.4057], ["H", "1a", 0.5719, 0.629, 0.2575], ["H", "1a", 0.5348, 0.6934, 0.7709], ["H", "1a", 0.5371, 0.096, 0.1356], ["H", "1a", 0.5594, 0.9936, 0.5651], ["H", "1a", 0.6006, 0.4463, 0.1013], ["H", "1a", 0.6127, 0.6751, 0.5036], ["H", "1a", 0.7334, 0.7825, 0.7197], ["H", "1a", 0.7355, 0.2043, 0.2792], ["H", "1a", 0.7718, 0.082, 0.6501], ["H", "1a", 0.773, 0.6347, 0.9476], ["H", "1a", 0.7661, 0.2056, 0.4368], ["H", "1a", 0.7731, 0.9651, 0.8287], ["H", "1a", 0.7872, 0.1902, 0.7615], ["H", "1a", 0.861, -0.0004, 0.3913], ["H", "1a", 0.8666, 0.7903, 0.1189], ["H", "1a", 0.9183, 0.4257, 0.3837], ["Rh", "1a", 0.0528, 0.3828, 0.8533], ["C", "1a", 0.1992, 0.8834, 0.9688], ["C", "1a", 0.1945, 0.2032, 0.5525], ["C", "1a", 0.2772, 0.7538, 0.2137], ["C", "1a", 0.3292, 0.8614, 0.0635], ["C", "1a", 0.3741, 0.256, 0.467], ["C", "1a", 0.4294, 0.7131, 0.2982], ["C", "1a", 0.5135, 0.1722, 0.7828], ["C", "1a", 0.5473, 0.0848, 0.4594], ["C", "1a", 0.6393, 0.4266, 0.9984], ["C", "1a", 0.6865, 0.0831, 0.087], ["C", "1a", 0.6923, 0.6579, 0.7616], ["C", "1a", 0.7222, 0.0983, 0.754], ["C", "1a", 0.7377, 0.125, 0.388], ["C", "1a", 0.7451, 0.5777, 0.5379], ["C", "1a", 0.7671, 0.5435, 0.8977], ["C", "1a", 0.8464, 0.9351, 0.0787], ["C", "1a", 0.8932, 0.4545, 0.4804], ["C", "1a", 0.9392, 0.1849, 0.9605], ["C", "1a", 0.9616, 0.4215, 0.6838], ["I", "1a", 0.1155, 0.37, 0.1073], ["I", "1a", 0.1712, 0.6922, 0.7004]], "relaxed_in": "r²SCAN+rVV10", "starting_structure": "a measured one from the Crystallography Open Database"}, "ground_state": {"method": "r²SCAN+rVV10", "program": "our DFT code", "energy_above_hull_meV_per_atom": 148, "magnetic_order": "none"}, "run_times": {"this_property": ["Our DFT code, r²SCAN+rVV10 single point with Bader charges (57 atoms, 80 k-points): 73 s on 16 vCPUs (AMD EPYC)."]}}